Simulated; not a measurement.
{"formula": "Y4Fe4Co12B3C", "space_group": "P-6m2", "property": "altermagnetism and spin splitting", "method": {"name": "r²SCAN", "program": "dft", "known_error": "Its classing of a given order agreed with a second analysis for all 137 antiferromagnets in our tests, and r²SCAN overstated the largest splitting by 40% in the one metal that we set against photoemission (Yang et al., arXiv:2405.12575)."}, "notes": ["The remaining notes are on the crystal's structure and ground state.", "r²SCAN puts the magnetic metals Cr, Fe and Co too low in energy beside many of their compounds, so one that has been made can seem unstable, most of all where that element is among its competing phases.", "r²SCAN can give a metal moments that are too large, or that the real one lacks, and can choose the wrong order."], "caution": "The crystal's structure or ground state is in some doubt; see the notes after the results.", "values": {"is_altermagnet": true, "largest_spin_moment_within_a_sphere_μB": 2.96, "wave_type": "g", "mean_splitting_in_the_top_1_eV_of_filled_states_eV": 0.005, "mean_splitting_in_the_bottom_1_eV_of_empty_states_eV": 0.004, "largest_splitting_in_those_filled_states_eV": 0.035, "largest_spin_polarisation_of_a_current_percent": 0, "is_clearly_below_other_sorts_of_order": false, "best_other_order_less_best_altermagnet_meV_per_magnetic_atom": 3.1}, "structure": {"cell": {"a": 5.065, "c": 13.483}, "sites": [["Y", "1a", 0, 0, 0], ["Y", "1b", 0, 0, 0.5], ["Y", "2g", 0, 0, 0.2524], ["Fe", "2h", "1/3", "2/3", 0.2533], ["Fe", "2i", "2/3", "1/3", 0.2515], ["Co", "6n", 0.4999, 0.5001, 0.1075], ["Co", "6n", 0.5021, 0.4979, 0.3979], ["B", "1c", "1/3", "2/3", 0], ["B", "1d", "1/3", "2/3", 0.5], ["B", "1e", "2/3", "1/3", 0], ["C", "1f", "2/3", "1/3", 0.5]], "relaxed_in": "r²SCAN", "starting_structure": "a calculated one from the Materials Project"}, "ground_state": {"method": "r²SCAN", "program": "dft", "energy_above_hull_meV_per_atom": 106, "magnetic_order": "antiferromagnetic", "kind_of_order_is_decided_in_this_method": false}, "notes_on_the_results": {"notes": ["In the calculated order, spins are parallel out to 2.56 Å, and opposed in all of the Co2–Co2 pairs at 2.75 Å and in all of the Co1–Co1 pairs at 2.90 Å. An element's sites are numbered as they come in the structure. The real crystal's pattern can be another.", "It is an altermagnet, of g-wave type. No translation or inversion takes one spin's atoms to the other's, but a sixfold rotoinversion does. So the two spins' bands are split, with a sign that changes across four surfaces through Γ. Of the orders that were searched, the best that isn't an altermagnet lies within 4 meV per Fe or Co atom of it, which is too close to rank. An order that alternates from cell to cell is no altermagnet. For each of the 3 distinct ways to double the cell, the one that is most like this order was also run, with no atom moved from this order's own relaxed structure. The lowest of those, which alternates across the (001) planes, lies within 4 meV per Fe or Co atom of it, which is too close to rank. The energy that is given for the best other order counts the lowest of the doubled cells too.", "The splittings leave out spin–orbit coupling, and are between each band and the same band of the other spin at its k-point. A mean splitting is over a mesh of 251 k-points that is skewed to keep off the planes where symmetry allows no splitting. The largest splitting found in the top 1 eV of the filled states is 0.035 eV, between −0.61 and −0.58 eV from the Fermi level, at a point near k = (0.28, 0.02, 0.32). Bands are paired in order of energy, which understates a splitting where they cross. By its symmetry, a current is unpolarised in every direction. Here k is in the reciprocal axes of the conventional cell.", "The remaining notes are on the crystal's structure and ground state.", "The magnetic order is undecided, since the lowest states are too close to rank with confidence."]}, "run_times": {"this_property": ["r²SCAN single point with band energies (24 atoms, 400 k-points, bands at 125 k-points, spin-polarised): 3.1 min on 16 vCPUs (Intel Xeon).", "r²SCAN single point, 4 runs (spin-polarised): from 71 s (24 atoms, 256 k-points) to 13 min (48 atoms, 128 k-points) on 16 vCPUs, summing to 19 min.", "Together these used 5.9 vCPU-hours."]}}